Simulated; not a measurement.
{"formula": "Fe6Ge2C", "space_group": "P4/mmm", "property": "magnetic ground state among collinear orders", "method": {"name": "r²SCAN", "program": "dft", "known_error": "On metals of V to Ni other than oxides and halides in our tests, it told rightly whether a magnet has a net moment or is an antiferromagnet in 82 of 96, made strong magnets' net moments 14% too large on average, and gave moments to 13 of 22 that have no magnetic order. Its competing phases and elements may have used any of our builds. Put on one zero, their energies agreed within 0.13 meV per atom in nine of ten, but about one magnetic run in fifty ended in another state."}, "notes": ["The moments are spins alone, and a site's is that within a sphere whose radius is about 0.4 of its atom's shortest bond.", "A label such as Fe1 counts that element's sites, in the structure's order.", "The polarisation is averaged over about 0.1 eV.", "Moments that are too large can reverse the polarisation's sign, as they do in iron.", "r²SCAN puts the magnetic metals Cr, Fe and Co too low in energy beside many of their compounds, so one that has been made can seem unstable, most of all where that element is among its competing phases.", "In our tests r²SCAN made most magnetic metals' net moments too large, a few by over half. A weak moment can be several times too large, and even a large one may not be real."], "caution": "Some of these results are doubtful; see the notes after them.", "structure": {"cell": {"a": 3.856, "c": 7.067}, "sites": [["Fe", "2e", 0, 0.5, 0.5], ["Fe", "2f", 0, 0.5, 0], ["Fe", "2g", 0, 0, 0.275], ["Ge", "2h", 0.5, 0.5, 0.259], ["C", "1a", 0, 0, 0]], "relaxed_in": "r²SCAN", "starting_structure": "a calculated one from the Alexandria database"}, "values": {"magnetic_order": "ferrimagnetic", "kind_of_order_is_decided_in_this_method": false, "net_moment_μB_per_formula_unit": 5.85, "magnetisation_T": 0.65, "site_moments_μB": {"Fe1": 2.73, "Fe2": -2.16, "Fe3": 2.45, "C": -0.04}, "spin_polarisation_at_fermi_level_percent": 18, "list_of_orders": [{"order": "the ground state's order (spins opposed in none of the Fe1–Fe3 pairs at 2.50 Å, none of the Fe2–Fe2 pairs at 2.73 Å, all of the Fe2–Fe3 pairs at 2.74 Å and none of the Fe3–Fe3 pairs at 3.89 Å)", "energy_meV_per_magnetic_atom": -23}, {"order": "spins opposed in none of the Fe1–Fe3 pairs at 2.50 Å, all of the Fe2–Fe2 pairs at 2.73 Å, half of the Fe2–Fe3 pairs at 2.74 Å and none of the Fe3–Fe3 pairs at 3.89 Å", "energy_meV_per_magnetic_atom": -21}, {"order": "spins opposed in none of the Fe1–Fe3 pairs at 2.50 Å, all of the Fe2–Fe2 pairs at 2.73 Å, half of the Fe2–Fe3 pairs at 2.74 Å and all of the Fe3–Fe3 pairs at 3.89 Å", "energy_meV_per_magnetic_atom": -5.2}, {"order": "parallel spins", "energy_meV_per_magnetic_atom": 0}, {"order": "spins opposed in all of the Fe1–Fe3 pairs at 2.50 Å, none of the Fe2–Fe2 pairs at 2.73 Å, none of the Fe2–Fe3 pairs at 2.74 Å and none of the Fe3–Fe3 pairs at 3.89 Å", "energy_meV_per_magnetic_atom": 211}]}, "ground_state": {"method": "r²SCAN", "program": "dft", "energy_above_hull_meV_per_atom": 155}, "notes_on_the_results": {"notes": ["By their coarse meshes of k-points, the list's energies can be several meV off.", "The magnetic order is undecided, since the lowest states are too close to rank with confidence. One of them has a net moment of 10.1 μB per formula unit, and the values are for another. Spins are parallel out to 2.50 Å, and opposed in all of the Fe2–Fe3 pairs at 2.74 Å and in none of the Fe3–Fe3 pairs at 3.18 Å.", "This is the lowest state found from 42 collinear starts. The list's distances and energies, per Fe, are from rougher runs with fewer k-points, on one structure close to the final one. With the two compared states relaxed and with the full k-points, this state lies 13.2 meV per Fe below parallel spins. The list leaves out further states, from +102 up."]}}